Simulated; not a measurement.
{"material": "amorphous As₁₈Ge₁₁S₄₂Se₂₉", "family": "infrared chalcogenide glasses", "design": {"base": "S", "second": "Ge", "second_percent": 11, "third": "Se", "third_percent": 29, "fourth": "As", "fourth_percent": 18}, "nominal_atomic_percent": {"As": 18.0, "Ge": 11.0, "S": 42.0, "Se": 29.0}, "method": "A learned potential (a NEP) cooled 6 melts of about 100 atoms (starting temperature 1200 K) at 0.7 K/ps, under 0.3 GPa, and another, PET-MAD, annealed them. r²SCAN+rVV10 then relaxed each glass's atoms and volume at 0 K. The melts were cooled under a load, which was chosen to bring six trial glasses near their measured densities. So fast a quench leaves more disorder than a real glass has, and the composition may really crystallise or unmix. VASP then calculated the cells in r²SCAN+rVV10 at one k-point, without spin. A cell counts as relaxed if no force is over 0.15 eV/Å. A learned potential proposes how the ions follow a strain or a field, and directions in which it slides are pinned. That can leave one cell's modulus a fifth too high. The moduli are Voigt's averages, an upper bound. Neighbours are counted within 0.4 Å of the sum of their covalent radii but not across four-membered rings, and their means are over the atoms. The mean bond length averages each kind of bond's median. The formation energy is from the elements' crystals and molecules, whose runs had their own cutoff and k-meshes, with no correction. The electrons' responses are plain r²SCAN's. The spectrum is of independent electrons on a finer mesh, with the empty bands raised by HSE06's shift. Tauc's line is fitted where α is 100,000 to 400,000 per cm. The index is at 1550 nm, from that spectrum alone. The index leaves out the defects' absorption, below the Tauc gap or under 0.25 eV in r²SCAN. A nearly gapless cell's index can be a fifth from the others'.", "check_against_measurements": {"summary": "Against measurements on chalcogenide films and glasses, this method's mean error, and its root-mean-square error in a change, were: density 3% low and 4% (32 cases, and 1 with no value); Young's modulus 14% low and 20% (32 cases); index 7% high and 11% (18 cases); dielectric constant κ 4% high and 24% (8 cases, and 2 with no value); Tauc gap 22% low and 29% (27 cases). Over amorphous materials of all sorts, they were 1% high and 2% for 50 bond lengths, and 1% high and 13% for 53 coordination numbers. Between like materials the Tauc gap did no better than predicting no change. There were too few cases to judge dielectric constant κ. No formation energy or thermal conductivity was compared.", "properties": {"density": {"bar": "met", "least_change_taken_as_resolved": "10%"}, "Young's modulus": {"bar": "missed, with an error in a change of 20%, against a bar of 13% and 44% for predicting no change", "least_change_taken_as_resolved": "22%"}, "refractive index": {"bar": "missed, with an error in a change of 11%, against a bar of 3.5% and 22% for predicting no change", "least_change_taken_as_resolved": "13%"}, "mean bond length": {"bar": "missed, with an error in a change of 2.7% among films, against a bar of 2% and 22% for predicting no change", "least_change_taken_as_resolved": "4%"}, "mean coordination number": {"bar": "missed, with an error in a change of 13% (15% among films), against a bar of 10% and 69% for predicting no change", "least_change_taken_as_resolved": "17%"}}, "failed": {"Tauc gap, between like materials": "an error in a change of 29%, against a bar of 9% and 24% for predicting no change"}}, "remarks": ["Tauc's line is fitted to the cells' mean r²SCAN spectrum of independent electrons, raised by that much, where α is 100,000 to 400,000 cm⁻¹."], "density_g_per_cm3": {"mean": 3.371, "standard_error": 0.008, "cells": 6}, "youngs_modulus_gpa": {"mean": 12.368, "standard_error": 0.606, "cells": 6}, "refractive_index": {"mean": 2.358, "standard_error": 0.015, "cells": 4}, "static_dielectric_constant": {"mean": 7.519, "standard_error": 0.394, "cells": 4}, "tauc_gap_ev": {"mean": 2.027, "standard_error": 0.046, "cells": 4}, "mean_coordination": {"mean": 2.403, "standard_error": 0.003, "cells": 6}, "mean_bond_length_angstrom": {"mean": 2.296, "standard_error": 0.001, "cells": 6}, "formation_energy_ev_per_atom": {"mean": -0.091, "standard_error": 0.003, "cells": 6}, "reuss_lower_bound_on_youngs_modulus_gpa": 9.659, "neighbours": {"As": {"S": {"number": 1.806, "median_distance_angstrom": 2.282}, "Se": {"number": 1.185, "median_distance_angstrom": 2.429}}, "Ge": {"S": {"number": 2.636, "median_distance_angstrom": 2.241}, "Se": {"number": 1.364, "median_distance_angstrom": 2.372}}, "S": {"As": {"number": 0.774, "median_distance_angstrom": 2.282}, "Ge": {"number": 0.69, "median_distance_angstrom": 2.241}, "S": {"number": 0.238, "median_distance_angstrom": 2.046}, "Se": {"number": 0.294, "median_distance_angstrom": 2.213}}, "Se": {"As": {"number": 0.736, "median_distance_angstrom": 2.429}, "Ge": {"number": 0.517, "median_distance_angstrom": 2.372}, "S": {"number": 0.425, "median_distance_angstrom": 2.213}, "Se": {"number": 0.333, "median_distance_angstrom": 2.351}}}, "spectrum": {"note": "Near and below the gap it includes the defect states that so fast a quench leaves.", "photon_energy_ev": [1.0, 1.5, 2.0, 2.5, 3.0, 3.5, 4.0, 4.5, 5.0], "epsilon_2": [0.124, 0.203, 0.238, 0.858, 2.478, 4.411, 5.61, 6.363, 6.501]}, "notes_on_the_results": {"remarks": ["HSE06's highest filled and lowest empty levels at Γ, which may be a defect's, lie 2.00, 2.51, 2.42, 0.78 eV apart in the cells. It puts the six levels on each side of the gap 0.63 eV further apart, on average, than r²SCAN does.", "The cells' own indices are 2.368, 2.338, 2.330, 2.395, and those cells' mean density is 3.367 g/cm³."]}, "run_times": ["melt and quench on a learned NEP in LAMMPS, and an anneal on PET-MAD-S 1.6, 6 runs (100 atoms): 1,152 to 1,545 s each on 4 vCPUs (AMD EPYC).", "r²SCAN+rVV10 relaxation in VASP, 6 runs (100 atoms): 419 to 4,824 s each on 16 vCPUs (AMD EPYC, Intel Xeon).", "r²SCAN response to a field in VASP, 4 runs (100 atoms): 1,569 to 3,846 s each on 16 vCPUs (AMD EPYC, Intel Xeon).", "r²SCAN+rVV10 force constants in VASP, 4 runs (100 atoms): 547 to 569 s each on 16 vCPUs (AMD EPYC, Intel Xeon).", "r²SCAN+rVV10 elastic constants in VASP, 6 runs (100 atoms): 785 to 1,453 s each on 16 vCPUs (AMD EPYC, Intel Xeon).", "HSE06 levels in VASP, 4 runs (100 atoms): 153 to 309 s each on 16 vCPUs (AMD EPYC).", "r²SCAN optical spectrum in VASP, 4 runs (100 atoms): 480 to 567 s each on 16 vCPUs (AMD EPYC)."]}